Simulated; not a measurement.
{"formula": "La3Rh4Ge4", "space_group": "Immm", "property": "vacancy", "of": {"defect": "Rh vacancy", "site": ["Rh", "4j", 0.5, 0, 0.1006], "charge": 0}, "method": {"name": "r²SCAN supercell, relaxed in a fixed cell", "program": "dft", "known_error": "In 25 pure metals the vacancy's energy was 0.3 eV from the measured one on average and up to 1.1 eV off; no alloy or metallic compound was checked, and of magnetic compounds only two oxides, whose O vacancies were 0.3 and 0.9 eV too high."}, "notes": ["It is in a supercell of 55 atoms that repeats every 9.4 Å.", "In the compound the chemical potential of Rh is at most its element's, and wherever it is lower, the vacancy costs less by as much.", "An element's sites are numbered in the order in which the structure lists them."], "values": {"formation_energy_with_its_atom_put_in_its_element_eV": 1.42, "the_same_with_no_atom_moved_eV": 1.46, "element_as": "fcc Rh (space group Fm-3m)", "change_of_net_moment_muB": 0.0}, "structure": {"cell": {"a": 4.19, "b": 4.246, "c": 25.354}, "sites": [["La", "2a", 0, 0, 0], ["La", "4j", 0.5, 0, 0.3556], ["Rh", "4i", 0, 0, 0.2498], ["Rh", "4j", 0.5, 0, 0.1006], ["Ge", "4i", 0, 0, 0.4506], ["Ge", "4j", 0.5, 0, 0.1989]], "relaxed_in": "r²SCAN", "starting_structure": "a calculated one from the Materials Project"}, "ground_state": {"method": "r²SCAN", "program": "dft", "energy_above_hull_meV_per_atom": 0, "magnetic_order": "none"}, "notes_on_the_results": {"notes": ["Of the sites that DFT relaxed, the cheapest is Rh2.", "Relaxing moves the nearest atoms: 3 Ge by under 0.01 Å on average.", "A learned potential (PET-OMat) gave DFT its first guesses, and found no other low minimum by pushing the atoms around this vacancy. Also relaxed: Rh1, 0.62 eV higher (its largest move is Ge's 0.19 Å). That comparison is only on the relaxation's coarser k-points."]}, "run_times": {"this_property": ["The learned potential PET-OMat, relaxations of a supercell with a vacancy (54 atoms, 2 defect positions): 40 s on 16 vCPUs (AMD EPYC).", "r²SCAN relaxation in a fixed cell, 3 runs (18 k-points): from 1.7 min (55 atoms, 4 steps) to 3.8 min (54 atoms, 6 steps) on 16 vCPUs (Intel Xeon), summing to 7.5 min.", "r²SCAN single point, 8 runs: from 54 s (54 atoms, 18 k-points) to 10 min (54 atoms, 144 k-points) on 16 vCPUs (Intel Xeon), summing to 24 min.", "r²SCAN single point (11 atoms, 90 k-points): 31 s on 4 vCPUs (Intel Xeon).", "Together these used 8.5 vCPU-hours.", "Its runs, timed or not, include those on the perfect crystal, but not any shared ones behind its element's energy."]}}